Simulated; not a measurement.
{"fragment": "C2H2", "formula": "C2H2", "covered_by": "N*, 4 in the cell, or 4.0 a nm²", "face": "Rh(111)", "about": "Part of a network of reactions for the thermal atomic layer deposition of Rh on itself. The slab was cut from the crystal at rev-vdW-DF2's lattice (a = 3.811 Å), and is 6.6 Å thick, with its lowest 50% of atoms held. In rev-vdW-DF2's tests of this slab with Cl, CO and an adatom, a finer k-mesh than the energies' moved an energy of adsorption by up to 0.01 eV (0.6%), a wider cell (where the site was the same) by 0.04 eV (2.1%), and more held layers by 0.06 eV (3.0%), where the percentages are of those energies' mean size. The clean slab has no moment in rev-vdW-DF2, but r²SCAN+rVV10 has a magnetic state that is 3 meV an atom lower, which isn't used.", "method": "Plane-wave PAW DFT in our DFT code. rev-vdW-DF2 made the structures and vibrations, from starts that learned potentials proposed, and r²SCAN+rVV10, optB88-vdW and RPBE are single points on those structures. optB88-vdW is close kin to rev-vdW-DF2, so their agreement shows little. RPBE has no dispersion, so it binds large fragments too weakly, to the slab and to each other. A star marks what is adsorbed. Energies are electronic, with no zero-point energy unless they say so. PET-MAD ran with D3 dispersion. The slab is Rh64, with its lowest 32 atoms held, in a cell of 1.01 nm² by 22.5 Å, with a dipole correction. Its k-mesh is 2×2 shifted for structures and 3×3 shifted for energies, which are extrapolated from a Gaussian smearing of 0.2 eV. Each energy had a search for lower electronic states. rev-vdW-DF2's also tested for a magnet, and the other methods have spin only where it found one. In a bond or a structure the slab's atoms are marked (s) and the layer's (l), and z is from the slab's highest atom under the layer alone. Atoms count as bonded within 1.22 times the sum of their covalent radii plus 0.1 Å, and hollows of different stacking aren't told apart. Wavenumbers are with the slab held still, so by the reduced mass the stretch of a bond to one of its atoms is too low, by up to about half where that atom is much the lighter. The layer is held still too, so the stretch of a heavy atom's bond to one of its light atoms can be several times too low. The layer's copies are spectators, and whatever the equation names is added to them. Every structure has that same count, which stay whole on the slab but are arranged anew, and its energy is taken against the layer alone, as its own search arranged it, which needn't be the lowest way. What is added can squeeze the spectators into the rest of a small cell, which can cost more than on a wide face at this coverage. Only a metal atom that is added, bare or in a complex, may bond to spectators, and not if one of its ligands is their like. Any other bond to one counts as another species, and so as another step. Whether such a layer would form, or last at a process's temperature, isn't tested here.", "the_layer_alone_in_rev-vdW-DF2": {"copies_by_their_bonds": {"N to 3 Rh": 4}}, "known_errors": ["Against 9 binding energies of H, O and small molecules on Ru, Rh and Ir, derived from measurements, the mean absolute error was 0.33 eV (29% of the mean size) in rev-vdW-DF2, 0.49 (43%) in r²SCAN+rVV10, 0.33 (29%) in optB88-vdW and 0.29 (25%) in RPBE. In rev-vdW-DF2, all of them were too strong. RPBE's error is mostly that of NH₃ and two alkanes, which it binds too weakly or not at all. In rev-vdW-DF2, 7 differences between them of over 0.2 eV (0.61 on average) were 25% off, and 100% had the right sign. So rev-vdW-DF2 missed our pass mark (0.2 eV and 25%, with differences under 50% off and 85% right in sign). Trends between faces are barely tested. No measured case had a halogen, a precursor or a large ligand, or was on Mo or a compound.", "That check is of clean faces. Among spectators only two values were checked, water's binding among O on Ru and CO's barrier to burning among O on Rh (with 0.44 of a layer, against the measured 0.5), and the mean absolute error was 0.18 eV (20% of the mean size) in rev-vdW-DF2, 0.33 (37%) in r²SCAN+rVV10, 0.18 (21%) in optB88-vdW and 0.27 (30%) in RPBE. These are too few for a pass.", "A lower arrangement may exist. A fragment that is no step's reactant has seldom had such a start.", "Of 161 random states and tops on covered faces, a search twice as long from another seed found one lower by over 0.1 eV for 29 (18%), by 1.12 eV at most, and only a higher one for 25. It found one for 1 of the 2 that had none.", "In 14 random cases with no spin in the narrower cells, VASP's r²SCAN+rVV10 gave the saddles' heights over their two ends within 0.008 eV of this program's on average (1.0% of their mean size), and 0.04 eV at worst."], "search": "The learned potential PET-MAD relaxed 56 starts, and then 32 changes to the lowest. Another learned potential relaxed the lowest again. DFT relaxed 5 of the proposed structures.", "reaction": "C2H2(g) → C2H2*", "its_energy_eV": {"covered": {"rev-vdW-DF2": -2.58, "r²SCAN+rVV10": -2.85, "optB88-vdW": -2.45, "RPBE": -1.83, "range": "1.02 eV, 42% of their mean size (0.40 eV without RPBE)", "signs": "agree"}, "clean": {"rev-vdW-DF2": -2.86, "r²SCAN+rVV10": -3.15, "optB88-vdW": -2.71, "RPBE": -2.1}}, "rise_from_the_clean_face_eV": {"rev-vdW-DF2": 0.28, "r²SCAN+rVV10": 0.3, "optB88-vdW": 0.26, "RPBE": 0.26, "range": "0.04 eV, 15% of their mean size (0.04 eV without RPBE)", "signs": "agree"}, "in_rev-vdW-DF2": {"bonded": "C to 2 Rh (×2)", "bonded_on_the_clean_face": "C to 2 Rh (×2)", "bonds_to_the_slab_Å": {"C1–Rh(s)": [2.02, 2.15], "C3–Rh(s)": [2.0, 2.19]}, "own_bonds_Å": {"C1–H2": 1.1, "C1–C3": 1.38, "C3–H4": 1.1}, "bader_charge_e": -0.23, "bader_charges_e": {"C1": -0.21, "H2": 0.09, "C3": -0.21, "H4": 0.1}, "work_function_eV": {"the_layer_alone": 5.8, "with_it": 5.41}, "wavenumbers_cm-1": "210 264 294 501 560 708 811 925 1079 1265 3017 3037", "to_the_nearest_spectators_Å": ["C3–N(l) 3.37", "C1–N(l) 3.90", "C1–N(l) 4.23"], "structure_Å": "C1 0.00 0.00 1.61; H2 0.64 -0.29 2.45; C3 -1.38 0.08 1.60; H4 -2.07 -0.15 2.43; Rh(s) -0.71 -1.30 0.04; Rh(s) 0.67 0.99 -0.02; Rh(s) -2.02 1.08 -0.02; N(l) -4.66 -0.45 1.08; N(l) 3.24 -2.14 1.20; N(l) 0.63 4.14 1.03"}, "run_times": ["a search for a fragment's layers with the learned potential PET-MAD (84 atoms): 974 s on 16 vCPUs (AMD EPYC).", "anneals by molecular dynamics, and relaxations with a learned potential, and not DFT (68 atoms): 95 s on one shared H100.", "relaxations with a learned potential, and not DFT, 2 runs (68 to 72 atoms): 1 to 2 s each on one shared H100.", "rev-vdW-DF2 relaxation of a slab in our DFT code, 10 runs (68 to 72 atoms): 28 to 191 s each on 16 vCPUs (AMD EPYC, Intel Xeon).", "rev-vdW-DF2 single point on a slab in our DFT code, with a search for lower electronic states, 3 runs (68 to 72 atoms): 59 to 352 s each on 16 vCPUs (AMD EPYC, Intel Xeon).", "a search for a fragment's poses with the learned potential PET-MAD (68 atoms): 91 s on 16 vCPUs (AMD EPYC).", "a search for a fragment's poses among spectators with the learned potential PET-MAD (72 atoms): 98 s on 16 vCPUs (AMD EPYC).", "r²SCAN+rVV10 single point on a slab in our DFT code, with a search for lower electronic states, 2 runs (68 to 72 atoms): 112 to 185 s each on 16 vCPUs (AMD EPYC).", "optB88-vdW single point on a slab in our DFT code, with a search for lower electronic states, 2 runs (68 to 72 atoms): 33 to 52 s each on 16 vCPUs (AMD EPYC).", "RPBE single point on a slab in our DFT code, with a search for lower electronic states, 2 runs (68 to 72 atoms): 34 to 37 s each on 16 vCPUs (AMD EPYC).", "rev-vdW-DF2 force constants of an adsorbate by finite differences in our DFT code (72 atoms): 300 s on 16 vCPUs (AMD EPYC)."]}